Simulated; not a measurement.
{"formula": "Ag3AsS4", "space_group": "I-42m", "property": "band gap under pressure", "method": {"name": "r²SCAN, from cells of slightly less and more volume with the shape and atoms relaxed, at 0 K", "program": "dft", "known_error": "In our tests of r²SCAN on nine mostly stiff crystals without moments, the gap's dE/d ln V was on average 1.0 eV from the measured one and its dE/dP 7 meV per GPa, though a soft crystal's error per GPa can be many times that."}, "notes": ["The remaining notes are on the crystal's structure and ground state.", "r²SCAN puts Cu's and Ag's filled d levels too high, so such a compound's gap is typically 0.6 to 1.1 eV too narrow, and can close."], "caution": "Some of these results are doubtful; see the notes after them.", "values": {"gap_slope_with_pressure_meV_per_GPa": 30.4, "gap_slope_with_log_volume_eV": -1.74, "least_direct_gap_slope_with_log_volume_eV": -1.1, "hydrostatic_bulk_modulus_GPa": 57.2}, "structure": {"cell": {"a": 5.726, "c": 11.098}, "sites": [["Ag", "2a", 0, 0, 0], ["Ag", "4d", 0, 0.5, 0.25], ["As", "2b", 0, 0, 0.5], ["S", "8i", 0.222, 0.222, 0.3851]], "relaxed_in": "r²SCAN", "starting_structure": "a calculated one from the Open Quantum Materials Database"}, "ground_state": {"method": "r²SCAN", "program": "dft", "energy_above_hull_meV_per_atom": 10, "band_gap_eV": 0.77, "magnetic_order": "none"}, "notes_on_the_results": {"notes": ["With 2% less and more volume (steps of 0.02 in ln V), and the shape and atoms relaxed, the pressure changes by +1.20 and −1.09 GPa, which is a bulk modulus of 57.2 GPa. Each 1% of volume changes a by 0.33% and c by 0.34%.", "The r²SCAN gap changes by +36 meV when squeezed and by −34 meV when stretched, so dE/d ln V is −1.74 eV and dE/dP is 30.4 meV per GPa.", "The least direct gap changes by +22 meV when squeezed and by −21 meV when stretched, so its dE/d ln V is −1.10 eV and its dE/dP is 19.2 meV per GPa.", "Its elastic constants didn't settle whether the structure is mechanically stable, and these results are for it with its symmetry kept.", "The remaining notes are on the crystal's structure and ground state.", "The crystal lies 10 meV per atom above another structure of this formula, a measured one (COD 1509825) in space group Pmn2_1."]}, "run_times": {"this_property": ["r²SCAN relaxation in a fixed cell, 5 runs (8 atoms, 200 k-points): from 12 s to 27 s (both of those: 1 step) on 4 vCPUs (AMD EPYC), summing to 2.0 min.", "r²SCAN single point with band energies, 3 runs (8 atoms, 147 k-points, bands at 39 k-points): 13 to 24 s each on 4 vCPUs (AMD EPYC), summing to 58 s.", "Together these used 12 vCPU-minutes."]}}